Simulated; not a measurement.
{"material": "amorphous Si₆₃Ge₂₆Nb₁₁ oxide", "nominal_atomic_percent": {"Ge": 8.51, "Nb": 3.6, "O": 67.27, "Si": 20.62}, "how_its_cells_were_made": "The learned potential PET-MAD-S 1.6 cooled 6 melts of about 100 atoms (starting temperature 4100 to 4400 K) at 89 to 96 K/ps, with its pressure corrected to DFT's, to 45% of their starting temperature, and then to 300 K in a few ps. VASP, in r²SCAN+rVV10 without spin, then relaxed each glass's atoms and volume at 0 K. Springs kept the hot anions from pairing. So fast a quench leaves more disorder than a real glass has, and the composition may really crystallise or unmix.", "cells": 6, "density": {"method": "The volume that VASP's r²SCAN+rVV10 gave after the learned potential's quench.", "known_error": "It was 4% from the measured density (root mean square) in 45 oxide glasses and dense films.", "g_per_cm3": 2.84}, "thermal_conductivity": {"method": "Calculated by the harmonic theory of Allen and Feldman, in r²SCAN+rVV10 without spin, by our plane-wave PAW DFT code. That relaxed each cell's atoms again at its volume, to 0.003 eV/Å, and found its force constants by perturbation theory, at 500 eV and Γ. They were interpolated to 4×4×4 wavevectors, with the long-ranged forces of the Born charges. A mode's diffusivity sums its couplings to the others by the heat flux, and we gave that sum's delta function a Gaussian's standard deviation of 1.3 to 1.4 meV, which is four spacings of the lower half of the modes. The modes have Bose–Einstein statistics, and the structure is frozen at every temperature. Anharmonicity, the long free paths of sound waves, any electrons' heat and a film's interfaces are left out.", "known_error": "It usually reads low, and it failed its check on films. For about 55 bulk oxide glasses at room temperature, it gave a median 0.8 of the measured value, and 0.65 to 1.1 for eight in ten. About a quarter of those were measured as diffusivities, which we multiplied by our own heat capacities. For 19 oxide and nitride films the median was 0.8 too, but that range was 0.5 to 1.6, and it predicted the changes between one laboratory's films no better than assuming none. In–Zn and In–Ga–Zn oxides read 0.45 to 0.75, and no oxide of Hf or Zr could be checked. Other temperatures are nearly unchecked, and the cold values can be much lower still, as Si₃N₄'s was at 100 K.", "numerical_tests": "In tests on three to fourteen oxide cells each, other k-points, a higher cutoff or HSE06 moved the value at 300 K by under 2%. Twice the atoms moved Al₂O₃'s by 2%, and SiO₂'s by −1 ± 8%. VASP's force constants, with our own sum, agreed within 3% in two cells.", "cautions": ["Some of these results are doubtful; see the notes after them."], "at_300_k_w_per_m_k": 0.713, "its_standard_error_over_the_cells": 0.02, "by_cell_at_300_k_w_per_m_k": {"1": 0.636, "2": 0.679, "3": 0.739, "4": 0.74, "5": 0.762, "6": 0.723}, "thermal_diffusivity_at_300_k_mm2_per_s": 0.415, "by_temperature_w_per_m_k": {"100 K": 0.413, "150 K": 0.537, "200 K": 0.616, "250 K": 0.672, "300 K": 0.713, "400 K": 0.771, "500 K": 0.807, "600 K": 0.832}, "notes_on_the_results": {"cautions": ["In cell 5, some interpolated modes away from Γ are imaginary, and are left out."]}}, "minimum_thermal_conductivity": {"method": "Cahill and Pohl's formula, for comparison, with the speeds of sound from Voigt's averages of VASP's r²SCAN+rVV10 elastic constants. For those a learned potential proposed how the ions follow a strain.", "known_error": "For about 75 oxides and nitrides, the value at 300 K was a median 1.0 times the measured one, and 0.7 to 1.6 for eight in ten. Such cells' Young's moduli average about a fifth under the measured ones, so the speeds are probably a tenth low.", "longitudinal_and_transverse_speeds_km_per_s": [4.74, 2.88], "at_300_k_w_per_m_k": 0.86, "at_high_temperature_w_per_m_k": 0.95}, "thermodynamics": {"method": "Our harmonic sums over the same r²SCAN+rVV10 modes of our DFT code, at constant volume.", "known_error": "They weren't checked against measurements. They leave out anharmonicity, expansion, the glass transition and the configurational entropy.", "heat_capacity_j_per_g_k": {"100 K": 0.238, "150 K": 0.359, "200 K": 0.458, "250 K": 0.539, "300 K": 0.606, "400 K": 0.706, "500 K": 0.773, "600 K": 0.818}, "vibrational_entropy_at_300_k_j_per_k_and_mole_of_atoms": 16.2, "zero_point_energy_mev_per_atom": 94.2}, "vibrations": {"method": "Our sums over the same harmonic r²SCAN+rVV10 modes and Allen–Feldman diffusivities of our DFT code, with the cells pooled. A participation ratio is 1 where all atoms share a mode's energy equally.", "known_error": "They weren't checked against measurements. In four cells of various glasses, VASP's wavenumbers agreed within about 5 cm⁻¹ (root mean square). So small a cell describes the lowest band poorly, and overstates a localised mode's participation ratio.", "columns": ["per cent of the modes", "their mean diffusivity in mm²/s", "per cent of the conductivity at 300 K", "their mean participation ratio at Γ", "per cent of the infrared intensity at Γ, by the Born charges of every cell"], "by_wavenumber_per_cm": {"0 to 100": [8.1, 0.814, 24.9, 0.41, 0.1], "100 to 200": [13.2, 0.652, 31.3, 0.47, 0.6], "200 to 300": [13.8, 0.433, 20.2, 0.44, 3.0], "300 to 400": [13.2, 0.274, 11.0, 0.42, 6.2], "400 to 500": [9.8, 0.21, 5.4, 0.36, 7.6], "500 to 600": [6.2, 0.141, 1.9, 0.25, 3.7], "600 to 700": [6.0, 0.111, 1.2, 0.19, 3.7], "700 to 800": [6.1, 0.139, 1.2, 0.19, 8.0], "800 to 900": [5.2, 0.114, 0.7, 0.13, 13.0], "900 to 1000": [5.1, 0.149, 0.6, 0.12, 20.6], "1000 to 1100": [7.3, 0.198, 0.9, 0.17, 24.2], "1100 to 1200": [5.2, 0.249, 0.6, 0.15, 8.3], "1200 to 1300": [0.8, 0.098, 0.0, 0.05, 1.0]}}, "dielectric_response": {"method": "Perturbation theory in r²SCAN+rVV10 by our DFT code, on a shifted 2×2×2 mesh, with the ions' part from the harmonic modes at Γ. One soft mode can dominate that part in a cell, so these are medians over every cell.", "known_error": "These weren't themselves checked against measurements. In 356 oxide cells both constants were a median 2% above those of a method in VASP, whose static constant erred by about 25% against measured oxides. That one was 1.6 to 1.8 times too high for five of nine films with much La or Zr, and only 0.4 to 0.6 of the four highest measured constants, those of Nb₂O₅, SrTa₂O₆, LaLuO₃ and a bismuth borate.", "electronic_dielectric_constant": 2.44, "static_dielectric_constant": 4.92, "mean_born_charges_e": {"Ge": 3.33, "Nb": 4.48, "O": -1.69, "Si": 3.37}}, "run_times": ["r²SCAN+rVV10 relaxation, perturbation theory with a field and Allen–Feldman sums in our DFT code, 6 runs (97 to 104 atoms): 462 to 719 s each on 16 vCPUs (AMD EPYC)."]}